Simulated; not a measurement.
{"formula": "Mg2Ge", "space_group": "Fm-3m", "property": "shifts of the vibrations at Γ with pressure", "method": {"name": "harmonic modes at Γ, from force constants by perturbation theory in r²SCAN, in cells with 2% less and more volume, with the shape and atoms relaxed", "program": "The DFT code, with our own scripts for the modes and their slopes", "known_error": "In our tests on 14 insulators without moments, half of 62 measured slopes, all under 10 cm⁻¹ per GPa, were met within 0.4, and nine in ten within 1.1."}, "notes": ["A Grüneisen parameter is −d ln ν/d ln V, and a slope is that times the frequency over the bulk modulus, both at zero pressure and 0 K.", "Polar modes are taken at their transverse frequencies.", "In our tests, two codes' Grüneisen parameters differed by up to 0.15 for lines above 170 cm⁻¹, and mostly by up to 0.4 for those from 90 to 150, and none under 90 was compared."], "caution": "The crystal's structure or ground state is in some doubt; see the notes after the results.", "structure": {"cell": {"a": 6.367}, "sites": [["Mg", "8c", 0.25, 0.25, 0.25], ["Ge", "4a", 0, 0, 0]], "relaxed_in": "r²SCAN", "starting_structure": "a measured one from the Crystallography Open Database"}, "values": {"highest_mode_slope_cm-1_per_GPa": 6.1, "highest_mode_gruneisen_parameter": 1.3, "least_gruneisen_parameter_of_modes_from_50_cm-1": 1.3, "modes": [{"frequency_cm-1": 220, "symmetry": "T1u", "allowed_in": "infrared", "gruneisen_parameter": 1.81, "slope_cm-1_per_GPa": 7.1, "kinetic_energy_and_motion": "Mg 60%, Ge 40%; stretches Mg–Ge"}, {"frequency_cm-1": 262, "symmetry": "T2g", "allowed_in": "Raman", "gruneisen_parameter": 1.3, "slope_cm-1_per_GPa": 6.1, "kinetic_energy_and_motion": "Mg 100%"}], "bulk_modulus_GPa": 56}, "measured": ["Measured: bulk modulus 54.6 GPa (Voigt average from measured stiffnesses).", "Measured: bulk modulus 54.6 GPa (single crystal, from measured single-crystal elastic constants)."], "ground_state": {"method": "r²SCAN", "program": "dft", "energy_above_hull_meV_per_atom": 0, "magnetic_order": "none"}, "notes_on_the_results": {"notes": ["A separate calculation of its harmonic spectrum, by frozen waves, found no imaginary mode at its own wavevectors.", "The remaining notes are on the crystal's structure and ground state.", "In r²SCAN, a gap as narrow as this crystal's is often half the real one, or less."]}, "run_times": {"this_property": ["r²SCAN relaxation in a fixed cell, 3 runs (3 atoms, 8×8×8 k-mesh, 1 step): 3 s each on 4 vCPUs (AMD EPYC), summing to 9 s.", "r²SCAN DFPT Γ-point phonons with their ground state, 3 runs (3 atoms, 6×6×6 k-mesh): 11 to 25 s each on 4 vCPUs (AMD EPYC), summing to 47 s.", "Together these used 3.7 vCPU-minutes."]}}